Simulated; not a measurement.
{"formula": "Ca2Co17", "space_group": "R-3m", "property": "Bader charges", "method": {"name": "r²SCAN, with Bader's analysis of the density", "program": "our DFT code", "known_error": "In our tests on over 100 crystals, our DFT code's and VASP's mean charges of an element differed by 0.01 e in the median, and by about 0.3 e at most, in perchlorates, where our DFT code's match a calculation with all the electrons."}, "notes": ["Sites are numbered by element in the order of the structure's list, and are given only where an element's atoms differ by 0.05 e or more.", "A Bader charge is not an oxidation state: in a salt it's usually smaller, and in an alloy it also counts how the atoms share the space.", "Our own script averages the atoms' charges, and gives any maximum of the density on a bond between two like atoms of a non-metal or metalloid to those atoms.", "Electrons between the atoms, as in an electride, count as an atom's unless the density has a maximum there.", "The remaining notes are on the crystal's structure and ground state.", "r²SCAN puts the magnetic metals Cr, Fe and Co too low in energy beside many of their compounds, so one that has been made can seem unstable, most of all where that element is among its competing phases.", "r²SCAN can give a metal moments that are too large, or that the real one lacks, and can choose the wrong order."], "structure": {"cell": {"a": 8.305, "c": 12.12}, "sites": [["Ca", "6c", 0, 0, 0.3455], ["Co", "6c", 0, 0, 0.0949], ["Co", "9d", 0.5, 0, 0.5], ["Co", "18f", 0.288, 0, 0], ["Co", "18h", 0.1636, 0.8364, 0.1769]], "relaxed_in": "r²SCAN", "starting_structure": "a calculated one from the Alexandria database"}, "values": {"mean_charges_e": {"Ca": 1.34, "Co": -0.16}, "charges_of_unlike_sites_e": {"Co1": 0.04, "Co2": -0.21, "Co3": -0.14, "Co4": -0.22}, "mean_basin_volumes_Å3": {"Ca": 12.1, "Co": 12.8}}, "ground_state": {"method": "r²SCAN", "program": "our DFT code", "energy_above_hull_meV_per_atom": 44, "magnetic_order": "ferromagnetic"}, "run_times": {"this_property": ["Our DFT code, r²SCAN single point with Bader charges (19 atoms, 400 k-points, spin-polarised): 2.3 min on 16 vCPUs (Intel Xeon)."]}}